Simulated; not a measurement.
{"formula": "LiNb7O12", "space_group": "P2_1/c", "property": "relaxed structure and formation energy", "method": {"name": "r²SCAN", "program": "dft", "known_error": "On oxides and halides in our tests, it missed measured formation enthalpies by 0.07 eV per atom and volumes by 1% on average. Its competing phases and elements may have used any of our builds. Put on one zero, their energies agreed within 0.13 meV per atom in nine of ten, but about one magnetic run in fifty ended in another state."}, "notes": ["A learned potential took the relaxation's first steps, and DFT finished it. No distortion of lower symmetry was looked for, except any that an order of spins or orbitals brings, so the crystal may be unstable against one.", "The hull is built from a list of measured and predicted phases of these elements, in the same method. Most of those were relaxed by a learned potential and then loosely by DFT, which in a few left the potential's cell as it was.", "In our tests the cohesive energies of 22 transition metals missed by 0.4 eV per atom on average, and a compound carries its elements' errors in proportion.", "A label such as Nb1 counts that element's sites, in the structure's order.", "The formation energy is relative to bcc Li, bcc Nb and O₂ molecules.", "r²SCAN can choose the wrong magnetic order, or give one to a crystal that really has none."], "caution": "Some of these results are doubtful; see the notes after them.", "values": {"formation_energy_eV_per_atom": -2.589, "energy_above_hull_meV_per_atom": 63, "cohesive_energy_eV_per_atom": 6.62, "band_gap_eV": 0.22, "gap_is_direct": false, "least_direct_gap_eV": 0.25, "density_g_per_cm3": 5.58, "volume_Å3_per_atom": 12.64, "magnetic_order": "antiferromagnetic", "kind_of_order_is_decided_in_this_method": true, "net_moment_μB_per_formula_unit": 0.0, "dimensions_of_bonding": 3, "is_polar": false, "nearest_neighbours_Å": {"Li–O": 1.85, "Nb–O": 1.92}, "neighbours": {"Li": "3 O (1 at 1.85, 1 at 1.91 and 1 at 1.94 Å) [LiO₃, with angles of 101, 105 and 109°]", "Nb1": "6 O at 1.92 to 2.12 Å [NbO₆ octahedron, uneven bonds, angles 81 to 98°]", "Nb2, Nb5 and Nb7": "5 O at 1.98 to 2.18 Å and 4 Nb at 2.78 to 2.97 Å [NbO₅ square pyramid]", "Nb3, Nb4 and Nb6": "5 O at 2.01 to 2.18 Å and 4 Nb at 2.76 to 2.97 Å [NbO₅ square pyramid]", "O1": "2 Nb at 1.92 Å (180° apart)", "O2": "4 Nb (2 at 2.07 and 2 at 2.16 Å)", "O3, O4, O5, O6, O7, O9 and O11": "3 Nb at 1.95 to 2.18 Å", "O8": "3 Nb (1 at 1.98, 1 at 2.03 and 1 at 2.11 Å)", "O10": "2 Li at 1.91 and 1.94 Å and 2 Nb at 2.00 and 2.06 Å", "O12": "1 Li at 1.85 Å and 3 Nb (1 at 2.07, 1 at 2.10 and 1 at 2.18 Å)", "O13": "4 Nb at 2.12 to 2.18 Å"}, "shortest_distances_of_other_pairs_Å": {"Li–Li": 2.45, "Li–Nb": 3.33}, "lowest_mixture_of_other_formulas": [{"formula": "Nb2O3", "space_group": "R-3", "share_of_atoms": 0.5, "formation_energy_eV_per_atom": -2.586, "structure_is_by_analogy": true}, {"formula": "NbO2", "space_group": "I4_1/a", "share_of_atoms": 0.3, "formation_energy_eV_per_atom": -2.793, "structure_is_from": "the Materials Project"}, {"formula": "LiNbO2", "space_group": "P6_3/mmc", "share_of_atoms": 0.2, "formation_energy_eV_per_atom": -2.607, "structure_is_from": "the Materials Project"}], "energy_above_that_mixture_meV_per_atom": 63}, "structure": {"cell": {"a": 10.697, "b": 9.539, "c": 10.217, "beta": 104.02}, "sites": [["Li", "4e", 0.4177, 0.0734, 0.0306], ["Nb", "4e", 0.0026, 0.61, 0.6585], ["Nb", "4e", 0.1406, 0.6319, 0.9628], ["Nb", "4e", 0.1568, 0.1249, 0.6164], ["Nb", "4e", 0.2768, 0.1212, 0.4062], ["Nb", "4e", 0.2856, 0.6223, 0.2499], ["Nb", "4e", 0.4082, 0.6246, 0.0394], ["Nb", "4e", 0.4261, 0.1225, 0.6917], ["O", "2a", 0, 0, 0], ["O", "2c", 0, 0, 0.5], ["O", "4e", 0.0071, 0.2295, 0.6767], ["O", "4e", 0.1309, 0.748, 0.128], ["O", "4e", 0.1374, 0.507, 0.7838], ["O", "4e", 0.1414, 0.0092, 0.7881], ["O", "4e", 0.141, 0.2494, 0.9467], ["O", "4e", 0.2768, 0.7531, 0.4138], ["O", "4e", 0.2901, 0.2518, 0.2346], ["O", "4e", 0.4237, 0.0016, 0.8578], ["O", "4e", 0.4201, 0.7487, 0.203], ["O", "4e", 0.4327, 0.2341, 0.5159], ["O", "4e", 0.4298, 0.5021, 0.8665]], "relaxed_in": "r²SCAN", "before_relaxation": {"source": "a calculated one from the Materials Project", "space_group": "P2_1/c", "cell": {"a": 10.871, "b": 9.604, "c": 10.408, "beta": 104.76}, "sites": [["Li", "4e", 0.4195, 0.0693, 0.0276], ["Nb", "4e", 0.0007, 0.6094, 0.6584], ["Nb", "4e", 0.1455, 0.6296, 0.9623], ["Nb", "4e", 0.1498, 0.1316, 0.6179], ["Nb", "4e", 0.2784, 0.1191, 0.4074], ["Nb", "4e", 0.2825, 0.6227, 0.2448], ["Nb", "4e", 0.4127, 0.6298, 0.0368], ["Nb", "4e", 0.4217, 0.1226, 0.6896], ["O", "2a", 0, 0, 0], ["O", "2c", 0, 0, 0.5], ["O", "4e", 0.0003, 0.234, 0.6779], ["O", "4e", 0.1355, 0.7484, 0.1257], ["O", "4e", 0.1381, 0.5053, 0.7854], ["O", "4e", 0.1401, 0.0079, 0.7886], ["O", "4e", 0.1396, 0.2493, 0.9472], ["O", "4e", 0.28, 0.7493, 0.4123], ["O", "4e", 0.2861, 0.2482, 0.2337], ["O", "4e", 0.4238, 0.0021, 0.854], ["O", "4e", 0.4256, 0.7453, 0.2031], ["O", "4e", 0.4289, 0.2378, 0.5183], ["O", "4e", 0.4303, 0.503, 0.8662]]}}, "notes_on_the_results": {"notes": ["Through its 3 O, Li shares an edge with 1 Li, and corners with 7 Nb. Through its 5 to 6 O, each Nb shares edges with 0 to 3 Nb, and corners with 0 to 3 Li and 6 to 9 Nb (Nb–O–Nb 82 to 180°).", "No other structure of this formula was found to lie lower.", "Against the structure on which the magnetic orders were first compared, the lowest one's relaxation shifts atoms by up to 0.08 Å.", "The band gap is indirect, from a point near k = (0.5, 0, −0.41) to a point near k = (0.2, 0.04, −0.26). At their nearest, the two edges' k-points lie 0.19 Å⁻¹ apart. The least direct gap lies at a point near k = (0.33, 0.1, −0.27). Here k is in the reciprocal axes of the conventional cell.", "In r²SCAN, a gap as narrow as this crystal's is often half the real one, or less."]}, "run_times": {"relaxation_and_ground_state": ["The learned potential PET-MAD, first guess at the structure, which DFT may not use (80 atoms): 14 s on 4 vCPUs (Intel Xeon).", "r²SCAN single point, 11 runs: from 24 s (80 atoms, 3×3×3 k-mesh, light settings) to 4.9 min (80 atoms, 90 k-points, spin-polarised) on 16 vCPUs, summing to 18 min.", "r²SCAN single point, 5 runs (80 atoms, 3×3×3 k-mesh, spin-polarised, light settings): 1.7 to 6.2 min each on 4 vCPUs, summing to 18 min.", "r²SCAN single point, 4 runs (80 atoms, 3×3×3 k-mesh, spin-polarised, light settings): 4 to 9 s each on one H100 GPU, summing to 24 s.", "r²SCAN relaxation, 7 runs (80 atoms): from 2.1 min (36 k-points, 14 steps) to 20 min (36 k-points, spin-polarised, 17 steps) on 16 vCPUs, summing to 66 min.", "r²SCAN single point with band energies, 3 runs (80 atoms, 36 k-points, spin-polarised): from 5.2 min (bands at 50 k-points) to 8.2 min (bands at 75 k-points) on 16 vCPUs (AMD EPYC), summing to 20 min.", "Together these used 29 vCPU-hours and 24 s of an H100."]}}